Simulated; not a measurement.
{"formula": "BaCd2(PO4)2", "space_group": "R-3", "property": "effective masses", "method": {"name": "r²SCAN without spin–orbit coupling or phonons, as the bare bands' conductivity masses, averaged over each edge's carriers at 300 K", "program": "The DFT code and BoltzTraP2 26.3.1", "known_error": "In our tests against HSE06 with spin–orbit coupling, r²SCAN's mean masses were 8% off for the electrons of 12 semiconductors and 13% off for the holes of nine, which were mostly too light."}, "notes": ["A carrier's mass is the harmonic mean over directions.", "The distance to the next band is the least at one k-point, among the states within 0.1 eV of the edge.", "The remaining notes are on the crystal's structure and ground state.", "The gap in r²SCAN is typically 20 to 30% too narrow, by our tests."], "values": {"electron_mass_mₑ": 0.5, "electron_masses_by_direction_mₑ": {"in the ab plane": 0.45, "along c": 0.67}, "electron_density_of_states_mass_mₑ": 0.5, "effective_density_of_conduction_states_at_300_K_per_cm3": 8.9e+18, "conduction_bottom_at": "Γ", "distance_to_the_next_conduction_band_eV": 3.09, "hole_mass_mₑ": 3.0, "hole_masses_by_direction_mₑ": {"in the ab plane": 2.8, "along c": 3.4}, "hole_density_of_states_mass_mₑ": 6.1, "effective_density_of_valence_states_at_300_K_per_cm3": 3.7e+20, "valence_top_at": "Γ", "distance_to_the_next_valence_band_eV": 0.0}, "structure": {"cell": {"a": 5.151, "c": 22.318}, "sites": [["Ba", "3a", 0, 0, 0], ["Cd", "6c", 0, 0, 0.1831], ["P", "6c", 0, 0, 0.4174], ["O", "6c", 0, 0, 0.3498], ["O", "18f", 0.0283, 0.4064, 0.2255]], "relaxed_in": "r²SCAN", "starting_structure": "a calculated one, made by putting other elements into a structure from the Materials Project or the Crystallography Open Database and relaxing it with the learned potential PET-OMat"}, "ground_state": {"method": "r²SCAN", "program": "dft", "energy_above_hull_meV_per_atom": 17, "magnetic_order": "none"}, "notes_on_the_results": {"notes": ["Two bands meet at the valence top, to within 5 meV."]}, "run_times": {"this_property": ["r²SCAN single point with band energies (13 atoms, 49 k-points, bands at 56 k-points): 7 s on 4 vCPUs (AMD EPYC).", "r²SCAN single point with band energies, 4 runs (13 atoms, 49 k-points): from 7 s (bands at 320 k-points) to 17 s (bands at 288 k-points) on 16 vCPUs, summing to 50 s.", "BoltzTraP2, band interpolation and Boltzmann transport (13 atoms, 5 bands, 489 irreducible k-points): 10 s on 4 vCPUs (AMD EPYC).", "Together these used 14 vCPU-minutes."]}}